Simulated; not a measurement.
{"formula": "HfZrTiIr", "space_group": "Imm2", "property": "Mössbauer parameters", "of": {"nucleus": "193Ir"}, "method": {"name": "r²SCAN", "program": "dft", "known_error": "These runs use the DFT code's usual PAW data, as the ground state did."}, "notes": ["The hyperfine field rests on the calculated magnetic order, leaves out its orbital and dipolar parts, which can be as large, and isn't given as a value. It has hardly been tested at this nucleus, and may be several times off.", "Spin–orbit coupling is left out, which can move the gradients at and beside Hf and Ir. In our tests it moved some heavy elements' by next to nothing, and Bi's in Bi₂Se₃ by over half.", "The gradients are those of the magnetic state, whose order, uneven filling of the orbitals or slight distortion can give a site a gradient or an asymmetry that the structure's symmetry forbids.", "The remaining notes are on the crystal's structure and ground state.", "r²SCAN can give a metal moments that are too large, or that the real one lacks, and can choose the wrong order."], "structure": {"cell": {"a": 3.344, "b": 4.545, "c": 9.696}, "sites": [["Hf", "2a", 0, 0, 0], ["Zr", "2b", 0, 0.5, 0.2331], ["Ti", "2b", 0, 0.5, 0.7706], ["Ir", "2a", 0, 0, 0.4944]], "relaxed_in": "r²SCAN", "starting_structure": "a calculated one from the Alexandria database"}, "values": {"sites": {"Ir": {"isomer_shift_mm_per_s": 1.68, "quadrupole_splitting_mm_per_s": 3.17, "Vzz_1e21_V_per_m2": 20.5, "asymmetry": 0.07, "Vzz_axis": "along a", "contact_hyperfine_field_T": null}}}, "ground_state": {"method": "r²SCAN", "program": "dft", "energy_above_hull_meV_per_atom": 96, "magnetic_order": "antiferromagnetic"}, "notes_on_the_results": {"notes": ["The parameters are for atoms at rest. Velocities are for the γ ray of 73 keV. The splitting has the sign of eQVzz, for the ground level's tabulated quadrupole moment Q of +751 mb (Stone, IAEA, INDC(NDS)-0833, 2021).", "At Ir the calculation gives a contact hyperfine field of size 5.1 T.", "By Löwdin's projections in the DFT code, Ir's d orbitals hold 7.97 electrons, and dxy + dx²−y² − (dxz + dyz)/2 − dz² is −0.05, with z along the axis of Vzz. These counts move charge from anions to cations, so they compare only between sites with like neighbours, and to about 0.03 electron. A positive imbalance makes Vzz more positive, but uneven p orbitals, which aren't counted, often outweigh it.", "The isomer shift is against Ir metal, from the density at the nucleus by a straight line that is fitted to the measured shifts of 7 sites. So few sites make the known error itself unsure, and five of them are complex ions, which we calculated in salts of our own choice."]}, "run_times": {"this_property": ["r²SCAN single point with electric field gradients (8 atoms, 2,652 k-points, spin-polarised): 7.0 min on 16 vCPUs (Intel Xeon).", "r²SCAN single point with electric field gradients on a coarser k-mesh as a check (8 atoms, 1,260 k-points, spin-polarised): 97 s on 16 vCPUs (Intel Xeon).", "r²SCAN single point (8 atoms, 1,536 k-points, spin-polarised): 4.1 min on 16 vCPUs (AMD EPYC).", "Together these used 3.4 vCPU-hours."]}}